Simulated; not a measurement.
{"formula": "MoPt6In", "space_group": "P4/mmm", "property": "magnetocrystalline anisotropy and orbital moments", "method": {"name": "r²SCAN with spin–orbit coupling, in the projected form, by second variation, summed by tetrahedra", "program": "dft", "known_error": "On 20 ferromagnetic metals in our tests, given their measured structures and orders, it had the measured easy direction for 16 and the anisotropy constant within a factor of two for 10, but another order can reverse its sign. r²SCAN has no unique form for spins that can tilt. On 60 random magnets with small cells, in the DFT code but with smearing, older PAW data and coarser k-meshes, the spin–orbit part in its multicollinear form, which we trust less, differed from the projected form's by a median of 21%, and had the other sign for 6. In the projected form, second variation came within 10% of self-consistent runs for 56 of the 58 of those that had both."}, "notes": ["With so heavy an element, second variation can be a third off a self-consistent result.", "The anisotropy is for 0 K, and includes the dipolar energy. We haven't tested the orbital moments against measurements.", "An element's sites are numbered as they come in the structure.", "The remaining notes are on the crystal's structure and ground state.", "r²SCAN can give a metal moments that are too large, or that the real one lacks, and can choose the wrong order."], "caution": "The crystal's structure or ground state is in some doubt; see the notes after the results.", "structure": {"cell": {"a": 3.971, "c": 7.992}, "sites": [["Mo", "1a", 0, 0, 0], ["Pt", "1c", 0.5, 0.5, 0], ["Pt", "1d", 0.5, 0.5, 0.5], ["Pt", "4i", 0, 0.5, 0.2383], ["In", "1b", 0, 0, 0.5]], "relaxed_in": "r²SCAN", "starting_structure": "a calculated one from the Alexandria database"}, "values": {"anisotropy_constant_MJ_per_m3": 1.43, "anisotropy_energy_meV_per_magnetic_atom": 1.1, "easy_axis": "c", "direction_is_clear_of_the_k_point_error": true, "spin_magnetisation_T": 0.1, "orbital_moments_μB": {"spins along c": {"Mo": 0.024, "Pt3": -0.009}, "spins along a": {"Mo": 0.027, "Pt3": -0.003}}}, "ground_state": {"method": "r²SCAN", "program": "dft", "energy_above_hull_meV_per_atom": 20, "magnetic_order": "ferromagnetic", "kind_of_order_is_decided_in_this_method": false}, "notes_on_the_results": {"notes": ["Spin–orbit coupling is added to the collinear state by second variation. In r²SCAN the spin moments within atomic spheres are Mo 0.87 μB.", "The easy axis is c. Spins at right angles to it, along a, cost 1.13 meV per magnetic atom more, so K = 1.43 MJ/m³, to within about 0.30 from the k-points and how they are summed.", "In meV per magnetic atom, the energy along a less that along c is made of +0.66 from spin–orbit coupling in second variation with smearing, +0.47 from removing the smearing and +0.00 from the dipolar fields between the atoms (without a sample's shape). Half the change in each element's spin–orbit energy is Mo +0.45, Pt −0.44, In +0.02. That splits what two elements cause together equally between them, and would add up to the first part if second order were exact. Here the shares add up to +0.03, which is far from it, so they are at best a rough guide to which element causes the anisotropy.", "Orbital moments are means over a site's atoms, projected on orthogonalised (Löwdin) atomic orbitals, in second variation, and positive where parallel to the atom's spin.", "The anisotropy field 2|K|/M would be 36.0 T and the hardness 13.41, but no field, magnetic hardness or energy product is given as a value where μ₀M is under 0.2 T.", "The dipolar part is summed over the spin density of the run without spin–orbit coupling. It leaves out each atom's field on itself, taking an atom to be all the points that lie nearest to it.", "In its projected form, r²SCAN sees the spin density only along the direction that is being tested, so a tilt of the spins away from that direction has no exchange field.", "By the DFT code's own check, second variation's spin–orbit part may be off even in sign, through terms of higher order in the coupling or too coarse a k-mesh.", "The finest k-mesh has 11,664 points. The directions' energies are summed on it by tetrahedra, which have no smearing but converge more slowly with the k-mesh. The density, the spin and orbital moments and the elements' shares have a Gaussian smearing of 0.1 eV. The PAW data and the cutoff, of 627 eV, are the defaults of the DFT code.", "The remaining notes are on the crystal's structure and ground state.", "The magnetic order is undecided, since the lowest states are too close to rank with confidence."]}, "run_times": {"this_property": ["r²SCAN single point (8 atoms, 432 k-points, spin-polarised): 32 s on 4 vCPUs (Intel Xeon).", "NumPy and SciPy, dipolar sum over the spin density: 5 s on 4 vCPUs (Intel Xeon).", "r²SCAN single point with force-theorem magnetic anisotropy, continued from the converged state, 2 runs (8 atoms, 432 k-points, spin-polarised): 3.7 min (3,456-point k-mesh for the non-self-consistent bands) and 7.9 min (11,664-point k-mesh for the non-self-consistent bands) on 4 vCPUs (Intel Xeon).", "Together these used 49 vCPU-minutes."]}}